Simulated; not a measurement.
{"formula": "TmMoO4F", "space_group": "P2_1/c", "property": "effective masses", "method": {"name": "r²SCAN without spin–orbit coupling or phonons, as the bare bands' conductivity masses, averaged over each edge's carriers at 300 K", "program": "Our DFT code and BoltzTraP2 26.3.1"}, "notes": ["A carrier's mass is the harmonic mean over directions.", "The distance to the next band is the least at one k-point, among the states within 0.1 eV of the edge.", "Real 4f levels, which are left out, can lie within the gap, and then take the place of a band edge.", "Coordinates of k are in the reciprocal axes of the conventional cell.", "The remaining notes are on the crystal's structure and ground state.", "Tm is calculated as trivalent, with its 4f electrons held in the core, so their moment and levels are left out. Its PAW file is pslibrary's, regenerated with an added f projector that was set by agreement with VASP.", "Tm's empty 4f level may really lie below the conduction band, and narrow the gap.", "The gap in r²SCAN is usually too narrow, unless a real 4f level lies inside it."], "caution": "Some of these results are doubtful; see the notes after them.", "structure": {"cell": {"a": 5.141, "b": 12.136, "c": 6.556, "beta": 113.25}, "sites": [["Tm", "4e", 0.1389, 0.0503, 0.3009], ["Mo", "4e", 0.4223, 0.1439, 0.8713], ["O", "4e", 0.1897, 0.0648, 0.9628], ["O", "4e", 0.2588, 0.6537, 0.4025], ["O", "4e", 0.3082, 0.2211, 0.2949], ["O", "4e", 0.4985, 0.0689, 0.6623], ["F", "4e", 0.042, 0.5983, 0.9625]], "relaxed_in": "r²SCAN", "starting_structure": "a calculated one from the Materials Project"}, "values": {"electron_mass_mₑ": 4.1, "electron_masses_by_direction_mₑ": {"along a": 2.6, "normal to the ab plane": 3.5, "along b": 16}, "electron_density_of_states_mass_mₑ": 6.6, "effective_density_of_conduction_states_at_300_K_per_cm3": 4.2e+20, "conduction_bottom_at": "zone-boundary point k = (0, 0.5, 0.5)", "distance_to_the_next_conduction_band_eV": 0.0, "hole_mass_mₑ": 3.2, "hole_masses_by_direction_mₑ": {"at 20° from [101]": 2.0, "along b": 2.6, "at 5° from [10−1]": 22}, "hole_density_of_states_mass_mₑ": 4.2, "effective_density_of_valence_states_at_300_K_per_cm3": 2.2e+20, "valence_top_at": "zone-boundary point k = (0.5, 0, 0)", "distance_to_the_next_valence_band_eV": 0.02}, "ground_state": {"method": "r²SCAN", "program": "our DFT code", "energy_above_hull_meV_per_atom": 0, "magnetic_order_without_4f_moments": "none"}, "notes_on_the_results": {"notes": ["Two bands meet at the conduction bottom."], "on_the_method": {"known_error": "We have no test on bands as narrow as its electrons' and holes', whose masses depend strongly on the functional, and whose real carriers often hop as small polarons."}}, "run_times": {"this_property": ["Our DFT code, r²SCAN single point with band energies, 5 runs (28 atoms, 24 k-points): from 16 s (bands at 54 k-points) to 37 s (bands at 320 k-points) on 16 vCPUs (AMD EPYC), summing to 2.4 min.", "Our DFT code, r²SCAN single point with band energies (28 atoms, 24 k-points, bands at 1 k-point): 19 s on 4 vCPUs (AMD EPYC).", "BoltzTraP2, band interpolation and Boltzmann transport (28 atoms, 15 bands, 556 irreducible k-points): 11 s on 4 vCPUs (Intel Xeon).", "Together these used 40 vCPU-minutes."]}}